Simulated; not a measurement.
{"formula": "RuMo2Se4", "space_group": "P1", "property": "effective masses", "method": {"name": "r²SCAN without spin–orbit coupling or phonons, as the bare bands' conductivity masses, averaged over each edge's carriers at 300 K", "program": "The DFT code and BoltzTraP2 26.3.1"}, "notes": ["A carrier's mass is the harmonic mean over directions.", "The distance to the next band is the least at one k-point, among the states within 0.1 eV of the edge.", "Coordinates of k are in the reciprocal axes of the conventional cell."], "caution": "Some of these results are doubtful; see the notes after them.", "values": {"electron_mass_mₑ": 3.1, "electron_masses_by_direction_mₑ": {"at 8° from [01−1]": 1.5, "at 6° from [1−1−1]": 5.9, "at 24° from [110]": 8.0}, "electron_density_of_states_mass_mₑ": 8.0, "effective_density_of_conduction_states_at_300_K_per_cm3": 5.7e+20, "conduction_bottom_at": "zone-boundary point k = (0, 0.5, −0.5)", "distance_to_the_next_conduction_band_eV": 0.15, "hole_mass_mₑ": 2.0, "hole_masses_by_direction_mₑ": {"at 16° from [011]": 1.8, "at 3° from a": 1.8, "at 16° from [01−1]": 2.5}, "hole_density_of_states_mass_mₑ": 3.2, "effective_density_of_valence_states_at_300_K_per_cm3": 1.4e+20, "valence_top_at": "near k = (0.11, 0.12, 0.18)", "distance_to_the_next_valence_band_eV": 0.03}, "structure": {"cell": {"a": 6.715, "b": 6.74, "c": 6.759, "alpha": 92.69, "beta": 92.99, "gamma": 94.24}, "sites": [["Ru", "1a", 0, 0, 0], ["Ru", "1a", 0.1327, 0.6846, 0.1714], ["Mo", "1a", 0.0915, 0.4758, 0.8183], ["Mo", "1a", 0.311, 0.8234, 0.86], ["Mo", "1a", 0.7847, 0.6461, 0.9538], ["Mo", "1a", 0.9621, 0.7852, 0.6476], ["Se", "1a", 0.1689, 0.1145, 0.6914], ["Se", "1a", 0.2805, 0.614, 0.5294], ["Se", "1a", 0.3225, 0.0128, 0.192], ["Se", "1a", 0.416, 0.505, 0.0337], ["Se", "1a", 0.6778, 0.9673, 0.7846], ["Se", "1a", 0.7574, 0.4507, 0.624], ["Se", "1a", 0.8283, 0.8508, 0.2804], ["Se", "1a", 0.9194, 0.3575, 0.1418]], "relaxed_in": "r²SCAN", "starting_structure": "a calculated one from the Alexandria database"}, "ground_state": {"method": "r²SCAN", "program": "dft", "energy_above_hull_meV_per_atom": 48, "magnetic_order": "none"}, "notes_on_the_results": {"notes": ["HSE06 puts the valence top at Γ, so the holes' masses may differ from these.", "The gap of these bands, 0.61 eV, is well under HSE06's with spin–orbit coupling, 1.04, but HSE06 can overstate the gaps of such compounds, so either may be the nearer.", "The remaining notes are on the crystal's structure and ground state.", "The crystal lies 48 meV per atom above another structure of this formula, one from the Materials Project in space group P-1.", "At its size, the gap in r²SCAN is typically 20 to 40% too narrow, by our tests, and can be under half the real one."], "on_the_method": {"known_error": "We have no test on bands as narrow as its electrons', whose masses depend strongly on the functional, and whose real carriers often hop as small polarons."}}, "run_times": {"this_property": ["r²SCAN single point with band energies, 6 runs (14 atoms, 90 k-points): from 16 s (bands at 1 k-point) to 94 s (bands at 264 k-points) on 16 vCPUs, summing to 5.4 min.", "BoltzTraP2, band interpolation and Boltzmann transport (14 atoms, 6 bands, 596 irreducible k-points): 7 s on 4 vCPUs (AMD EPYC).", "Together these used 87 vCPU-minutes."]}}